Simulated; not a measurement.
{"formula": "C14H12F2N4S2", "space_group": "P-1", "property": "effective masses", "method": {"name": "r²SCAN+rVV10 without spin–orbit coupling or phonons, as the bare bands' conductivity masses, averaged over each edge's carriers at 300 K", "program": "The DFT code and BoltzTraP2 26.3.1"}, "notes": ["A carrier's mass is the harmonic mean over directions.", "The distance to the next band is the least at one k-point, among the states within 0.1 eV of the edge.", "A density-of-states mass gives the effective density of states at 300 K, and can lie under the conductivity mass where a band isn't parabolic.", "Values are capped at 50 mₑ. A heavier mass is only rough, and the interpolation's noise can make it far too light.", "Coordinates of k are in the reciprocal axes of the conventional cell.", "The remaining notes are on the crystal's structure and ground state.", "In a crystal of molecules, the gap in r²SCAN+rVV10 was typically 35 to 45% narrower than by G₀W₀ in our tests."], "structure": {"cell": {"a": 7.938, "b": 8.109, "c": 11.186, "alpha": 104.41, "beta": 93.52, "gamma": 98.32}, "sites": [["C", "2i", 0.0019, 0.2281, 0.0689], ["C", "2i", 0.0392, 0.2434, 0.9518], ["C", "2i", 0.0388, 0.8586, 0.601], ["C", "2i", 0.0681, 0.6878, 0.1193], ["C", "2i", 0.0747, 0.2568, 0.4939], ["C", "2i", 0.1461, 0.7199, 0.8845], ["C", "2i", 0.1585, 0.6485, 0.4155], ["C", "2i", 0.1729, 0.0449, 0.7583], ["C", "2i", 0.215, 0.6397, 0.0723], ["C", "2i", 0.2132, 0.8578, 0.5884], ["C", "2i", 0.2554, 0.6573, 0.9564], ["C", "2i", 0.3756, 0.4232, 0.6306], ["C", "2i", 0.4375, 0.0628, 0.1995], ["C", "2i", 0.4836, 0.0321, 0.7158], ["H", "2i", 0.0358, 0.6699, 0.2084], ["H", "2i", 0.0862, 0.1757, 0.1241], ["H", "2i", 0.1766, 0.7261, 0.7925], ["H", "2i", 0.2024, 0.5579, 0.3397], ["H", "2i", 0.2988, 0.0228, 0.1875], ["H", "2i", 0.3246, 0.387, 0.7103], ["H", "2i", 0.3438, 0.5476, 0.6255], ["H", "2i", 0.4648, 0.202, 0.2401], ["H", "2i", 0.4642, 0.993, 0.3737], ["H", "2i", 0.4858, 0.0344, 0.1085], ["H", "2i", 0.5136, 0.4284, 0.6362], ["H", "2i", 0.4915, 0.8285, 0.244], ["N", "2i", 0.0114, 0.3619, 0.5862], ["N", "2i", 0.0157, 0.9764, 0.7082], ["N", "2i", 0.2799, 0.7554, 0.4978], ["N", "2i", 0.2984, 0.9806, 0.6895], ["S", "2i", 0.2373, 0.194, 0.9015], ["S", "2i", 0.2939, 0.2616, 0.4895], ["F", "2i", 0.3205, 0.5693, 0.1364], ["F", "2i", 0.4008, 0.6105, 0.9159]], "relaxed_in": "r²SCAN+rVV10", "starting_structure": "a measured one from the Crystallography Open Database"}, "values": {"electron_mass_mₑ": 4.6, "electron_masses_by_direction_mₑ": {"at 21° from [1−1−1]": 2.7, "at 26° from the normal to the bc plane": 3.8, "at 8° from [01−1]": 35}, "electron_density_of_states_mass_mₑ": 5.0, "effective_density_of_conduction_states_at_300_K_per_cm3": 2.8e+20, "conduction_bottom_at": "zone-boundary point k = (0.5, 0, −0.5)", "distance_to_the_next_conduction_band_eV": 0.0, "hole_mass_mₑ": 21, "hole_masses_by_direction_mₑ": {"at 5° from a": 12, "at 15° from the normal to the ac plane": 20, "at 15° from c": "over 50"}, "hole_density_of_states_mass_mₑ": 9.5, "effective_density_of_valence_states_at_300_K_per_cm3": 7.4e+20, "valence_top_at": "zone-boundary point k = (0.5, 0, 0)", "distance_to_the_next_valence_band_eV": 0.0}, "ground_state": {"method": "r²SCAN+rVV10", "program": "dft", "energy_above_hull_meV_per_atom": 281, "magnetic_order": "none"}, "notes_on_the_results": {"notes": ["Holes, whose edge lies at the zone-boundary point k = (0.5, 0, 0): 11.5 mₑ at 5° from a, 20.1 at 15° from the normal to the ac plane and 120 at 15° from c, with a harmonic mean of 20.7. Their density-of-states mass, with all bands and valleys, is 9.54 mₑ. At the edge's own wavevector, the next band lies 0.15 eV lower. Among the states within 0.1 eV of the edge, that vertical distance falls to zero."], "on_the_method": {"known_error": "We have no test on crystals of molecules or on bands as narrow as its electrons' and holes', whose masses depend strongly on the functional, and whose real carriers often hop as small polarons."}}, "run_times": {"this_property": ["r²SCAN+rVV10 single point with band energies, 5 runs (68 atoms, 18 k-points): from 34 s (bands at 42 k-points) to 1.8 min (bands at 320 k-points) on 16 vCPUs (Intel Xeon), summing to 6.6 min.", "BoltzTraP2, band interpolation and Boltzmann transport (68 atoms, 5 bands, 538 irreducible k-points): 4 s on 4 vCPUs (AMD EPYC).", "Together these used 1.8 vCPU-hours."]}}